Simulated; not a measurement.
{"material": "amorphous SiO₂/largely crystalline HfO₂ with an oxide layer of 75% Ta and 25% B", "family": "dipole layers between amorphous silica and largely crystalline hafnia", "design": {"dopant": "Ta", "codopant": "B", "share": 25}, "added_cations_1e14_per_cm2": {"B": 1.81, "Ta": 5.44}, "method": "Learned potentials made this structure. NEP89 quenched the two films, and PET-MAD relaxed them, and then, with every mass set to 25 u, melted the middle of the stack at 5000 K, held it at 3200 K for 4.5 ps, cooled it to 1400 K in 9 ps and then to 100 K, and relaxed it. r²SCAN at 500 eV (PAW, Γ point, dipole correction) then relaxed it for up to 12 steps, towards 0.12 eV/Å. Atoms tagged 0 stayed where the potentials put them, and those tagged 2 moved as one body. The undoped stacks' and crystalline oxides' values were calculated beforehand in the DFT code, with the same PAW files. A threshold shift is the vacuum step of a blank, which is the same stack with a layer of HfO₂, less this stack's.", "check_against_measurements": "This method missed its check: for six elements, differences between mean shifts were 0.32 V off, where 0.25 was allowed and predicting no change gives 0.44. That supports a large change's direction, and not its size. The other quantities are unchecked.", "limits": "There is no silicon channel, gate metal or fixed charge, and the layer was put at the interface by hand. The potentials have no explicit long-range electrostatics. PET-MAD's energies favour large dipoles more than r²SCAN's do, so it probably exaggerates differences between layers. The slab's free faces can set its gap. The melt's height is fixed by an assumed volume for each oxide, which the added thickness mostly repeats.", "note": "This is one small glass. Its step scatters from glass to glass by 0.6 to 1.2 V, depending on the layer, so only the mean of many is a prediction. A state's shares are as the DFT code divides it among the atoms, and another division would give other shares.", "zero_of_the_shifts": "The blank only adds HfO₂ to HfO₂, which should shift nothing, yet its vacuum step lies 0.26 ± 0.05 V from that of the stack with no layer, for an unknown cause. So the zero of these shifts is unsure by about that much, and those from the blank were mostly more negative than the measured ones. This layer's mean shift is negative from the blank and positive from the stack with no layer, so the calculation doesn't show which way it moves a threshold.", "threshold_shift_of_all_cells_V": {"mean": -0.189, "standard_error": 0.071, "cells": 127, "mean_from_the_stack_with_no_layer": 0.075}, "r2SCAN": {"vacuum_step_hafnia_less_silica_eV": -0.245, "slab_gap_eV": 3.082, "highest_filled_state_shares": {"Si": 0.0, "O": 0.95, "Hf": 0.05, "Ta": 0.0, "B": 0.0}, "lowest_empty_state_shares": {"Si": 0.42, "O": 0.58, "Hf": 0.0, "Ta": 0.0, "B": 0.0}, "threshold_shift_V": -1.687, "largest_force_left_eV_per_angstrom": 0.097, "dopants": {"B": {"effective_coordination_number": 2.99, "oxygen_bond_angstrom": 1.366, "share_of_its_oxygens_on_Si": 0.17, "share_of_its_oxygens_on_Hf": 0.67}, "Ta": {"effective_coordination_number": 5.01, "oxygen_bond_angstrom": 1.935, "share_of_its_oxygens_on_Si": 0.31, "share_of_its_oxygens_on_Hf": 0.46}}, "Si_O_Si_bridges": 42, "oxygens_on_one_Si": 11, "O_O_bonds": 0}, "structure_from_the_learned_potentials": {"cell_angstrom": [10.5, 10.5, 30.0], "elements": "Si O O O O Si Si O O O Si O Si O O Si Si O Si Si O O O O O O O Si O O Si O O O O O O O Si O Si Si O O Si O Si O O O O Si O O O O Si O O O Si O O Si O O Si O O Si Si Si O Hf Hf O O O O O O O O Hf O Hf O O O O O Hf O Hf O Hf O O O O O Hf Hf O O Hf Hf O O O O O Hf Hf O O O O Hf Hf O O O O Hf Hf O O O O Hf Hf O O Hf Hf O Hf Hf O O O Hf O O Ta O Ta O B Ta O O O Ta O O O O B Ta O O Ta O O O O O O", "tags": "00000101101101110010101010110010110000110110010101101101111000011010010022122212111111222121212112212111221211122211112212211211122222211221221111111111111111111111111111", "positions_angstrom": [[2.89, 8.423, 6.049], [7.888, 6.806, 6.397], [8.286, 2.009, 7.375], [9.665, 8.575, 5.901], [4.387, 8.602, 5.473], [9.323, 0.867, 15.618], [6.776, 9.222, 8.93], [3.382, 3.11, 10.901], [10.379, 5.02, 13.249], [8.072, 8.752, 8.066], [10.074, 8.572, 11.786], [10.307, 7.003, 11.318], [1.938, 3.24, 7.116], [7.011, 0.322, 9.41], [7.684, 4.696, 15.617], [7.815, 4.838, 9.513], [1.843, 8.073, 8.59], [3.144, 2.26, 6.636], [5.627, 5.89, 11.48], [1.388, 6.0, 6.59], [6.497, 2.292, 10.947], [4.971, 0.527, 5.883], [3.589, 8.821, 12.122], [1.742, 9.541, 5.691], [8.63, 3.773, 10.354], [8.966, 5.626, 8.585], [6.697, 5.691, 10.215], [8.089, 2.739, 11.515], [0.643, 9.047, 8.049], [0.4, 2.81, 6.811], [10.378, 0.96, 10.488], [2.182, 4.626, 6.353], [4.278, 6.566, 10.885], [8.356, 5.986, 20.191], [7.006, 9.18, 5.638], [5.868, 2.868, 6.328], [1.496, 6.551, 8.122], [10.315, 5.756, 6.293], [3.039, 7.49, 11.411], [6.504, 8.359, 10.209], [8.16, 8.385, 6.472], [4.569, 9.823, 12.965], [0.292, 8.738, 13.228], [10.125, 0.452, 6.421], [8.85, 5.644, 6.962], [1.119, 1.931, 10.864], [0.329, 9.528, 6.511], [2.195, 8.077, 10.137], [4.987, 1.571, 8.387], [9.037, 1.451, 11.303], [2.096, 6.533, 12.323], [9.874, 1.693, 7.393], [0.016, 9.862, 10.83], [6.099, 9.678, 12.402], [2.157, 7.042, 5.613], [6.395, 7.002, 12.398], [6.903, 8.432, 11.813], [1.073, 4.594, 10.918], [2.313, 7.073, 15.214], [5.635, 9.435, 7.803], [4.702, 1.822, 6.794], [6.578, 3.609, 8.689], [3.113, 8.473, 7.666], [0.677, 5.75, 12.018], [8.775, 9.972, 14.918], [1.97, 3.516, 8.7], [1.876, 3.303, 10.34], [10.328, 1.296, 8.877], [8.047, 4.34, 6.497], [6.207, 1.707, 9.46], [7.188, 3.207, 7.219], [5.518, 9.542, 6.19], [3.509, 2.197, 22.699], [0.008, 0.727, 24.092], [7.087, 4.424, 20.252], [7.004, 2.197, 22.704], [5.254, 4.684, 24.469], [5.26, 7.126, 24.52], [7.004, 2.916, 19.033], [5.26, 9.934, 24.465], [4.558, 9.251, 14.462], [4.212, 0.89, 12.649], [8.762, 8.796, 20.913], [4.855, 7.406, 19.007], [3.362, 1.214, 18.679], [0.009, 2.333, 20.049], [0.006, 4.725, 22.512], [0.003, 7.448, 22.707], [0.014, 9.976, 22.508], [9.254, 0.803, 20.16], [1.761, 9.931, 24.463], [1.907, 0.654, 17.166], [3.506, 4.726, 22.513], [10.191, 5.663, 20.436], [0.007, 2.2, 22.706], [5.322, 1.949, 18.534], [1.827, 8.969, 21.012], [3.507, 7.446, 22.709], [8.755, 4.684, 24.468], [5.118, 3.544, 17.058], [7.011, 7.444, 22.701], [3.221, 10.458, 20.336], [6.168, 5.362, 16.766], [6.046, 5.575, 18.84], [1.761, 1.873, 24.515], [3.51, 0.727, 24.09], [3.985, 7.98, 15.876], [8.753, 7.129, 24.527], [1.066, 6.052, 17.099], [0.409, 0.68, 15.843], [8.949, 3.53, 20.899], [3.513, 9.971, 22.508], [7.007, 5.978, 24.096], [8.755, 3.314, 22.994], [6.107, 0.745, 17.251], [0.71, 2.184, 18.134], [0.991, 9.914, 18.572], [8.473, 0.918, 16.996], [7.006, 0.729, 24.095], [8.756, 8.564, 22.992], [5.39, 0.65, 20.206], [1.754, 4.681, 24.468], [8.761, 9.937, 24.46], [1.679, 3.726, 20.919], [1.595, 7.985, 18.027], [1.756, 8.562, 22.992], [4.732, 5.444, 15.385], [3.531, 8.932, 19.148], [9.048, 2.2, 14.724], [5.255, 1.878, 24.522], [5.256, 3.316, 22.994], [5.26, 8.562, 22.993], [1.751, 7.123, 24.521], [7.007, 9.974, 22.511], [0.002, 5.977, 24.097], [7.087, 9.909, 20.349], [1.399, 0.982, 20.649], [1.758, 3.315, 22.992], [3.504, 5.976, 24.099], [0.259, 8.389, 16.553], [8.755, 1.877, 24.521], [7.008, 4.722, 22.513], [0.037, 9.693, 20.376], [5.704, 7.397, 16.99], [2.963, 3.454, 13.617], [1.177, 3.933, 17.34], [0.07, 4.402, 18.942], [4.333, 2.841, 12.603], [2.3, 4.758, 15.79], [1.903, 6.054, 15.986], [9.907, 8.432, 14.928], [5.748, 8.445, 20.603], [2.632, 2.483, 16.381], [5.059, 3.616, 20.724], [3.952, 3.636, 15.452], [5.34, 4.495, 12.195], [3.348, 6.985, 17.663], [8.465, 8.706, 11.942], [7.496, 9.774, 18.426], [7.378, 0.287, 17.517], [3.375, 4.472, 20.327], [5.233, 2.774, 14.356], [2.843, 9.43, 16.65], [9.094, 4.111, 14.531], [0.442, 7.31, 19.584], [8.047, 3.538, 12.872], [2.831, 4.18, 18.58], [3.686, 6.256, 20.25], [10.342, 3.965, 15.99], [9.036, 6.896, 14.772]]}, "structure_after_r2SCAN": {"cell_angstrom": [10.5, 10.5, 30.0], "elements": "Si O O O O Si Si O O O Si O Si O O Si Si O Si Si O O O O O O O Si O O Si O O O O O O O Si O Si Si O O Si O Si O O O O Si O O O O Si O O O Si O O Si O O Si O O Si Si Si O Hf Hf O O O O O O O O Hf O Hf O O O O O Hf O Hf O Hf O O O O O Hf Hf O O Hf Hf O O O O O Hf Hf O O O O Hf Hf O O O O Hf Hf O O O O Hf Hf O O Hf Hf O Hf Hf O O O Hf O O Ta O Ta O B Ta O O O Ta O O O O B Ta O O Ta O O O O O O", "tags": "00000101101101110010101010110010110000110110010101101101111000011010010022122212111111222121212112212111221211122211112212211211122222211221221111111111111111111111111111", "positions_angstrom": [[2.89, 8.423, 6.049], [7.888, 6.806, 6.397], [8.286, 2.009, 7.375], [9.665, 8.575, 5.901], [4.387, 8.602, 5.473], [9.432, 1.135, 15.52], [6.776, 9.222, 8.93], [3.404, 3.224, 10.856], [10.389, 5.224, 13.19], [8.072, 8.752, 8.066], [10.126, 8.67, 11.744], [10.377, 7.121, 11.239], [1.938, 3.24, 7.116], [6.996, 0.323, 9.413], [7.681, 4.998, 15.502], [7.823, 4.831, 9.502], [1.843, 8.073, 8.59], [3.144, 2.26, 6.636], [5.682, 5.99, 11.452], [1.388, 6.0, 6.59], [6.525, 2.326, 10.942], [4.971, 0.527, 5.883], [3.655, 8.928, 12.093], [1.742, 9.541, 5.691], [8.654, 3.742, 10.282], [8.966, 5.626, 8.585], [6.74, 5.724, 10.199], [8.107, 2.791, 11.514], [0.643, 9.047, 8.049], [0.4, 2.81, 6.811], [10.39, 1.037, 10.495], [2.182, 4.626, 6.353], [4.336, 6.671, 10.861], [8.456, 6.463, 19.997], [7.006, 9.18, 5.638], [5.868, 2.868, 6.328], [1.496, 6.551, 8.122], [10.315, 5.756, 6.293], [3.101, 7.59, 11.396], [6.524, 8.358, 10.204], [8.16, 8.385, 6.472], [4.629, 10.0, 12.864], [0.387, 8.875, 13.147], [10.125, 0.452, 6.421], [8.85, 5.644, 6.962], [1.112, 2.033, 10.864], [0.329, 9.528, 6.511], [2.243, 8.14, 10.119], [4.987, 1.571, 8.387], [9.057, 1.494, 11.339], [2.153, 6.634, 12.299], [9.874, 1.693, 7.393], [0.06, 9.945, 10.782], [6.153, 9.79, 12.311], [2.157, 7.042, 5.613], [6.447, 7.085, 12.395], [6.953, 8.51, 11.795], [1.103, 4.702, 10.883], [2.264, 7.504, 15.132], [5.635, 9.435, 7.803], [4.702, 1.822, 6.794], [6.578, 3.609, 8.689], [3.113, 8.473, 7.666], [0.728, 5.88, 11.961], [8.901, 10.268, 14.764], [1.97, 3.516, 8.7], [1.886, 3.385, 10.337], [10.328, 1.296, 8.877], [8.047, 4.34, 6.497], [6.204, 1.717, 9.473], [7.188, 3.207, 7.219], [5.518, 9.542, 6.19], [3.607, 2.757, 22.58], [0.107, 1.287, 23.973], [7.179, 4.924, 20.118], [7.103, 2.757, 22.584], [5.352, 5.244, 24.35], [5.358, 7.685, 24.401], [7.096, 3.44, 18.873], [5.359, 10.494, 24.346], [4.645, 9.589, 14.397], [4.251, 1.042, 12.513], [8.857, 9.304, 20.794], [4.962, 7.906, 18.877], [3.468, 1.657, 18.532], [0.095, 2.812, 19.927], [0.104, 5.285, 22.393], [0.101, 8.008, 22.588], [0.112, 10.536, 22.389], [9.332, 1.296, 20.007], [1.86, 10.491, 24.344], [1.996, 1.047, 17.074], [3.604, 5.285, 22.394], [10.274, 6.082, 20.313], [0.105, 2.759, 22.587], [5.426, 2.426, 18.413], [1.93, 9.478, 20.88], [3.605, 8.006, 22.59], [8.853, 5.244, 24.348], [5.135, 3.988, 16.936], [7.109, 8.004, 22.582], [3.331, 10.938, 20.211], [6.202, 5.775, 16.64], [6.098, 6.04, 18.705], [1.859, 2.433, 24.396], [3.608, 1.287, 23.971], [4.01, 8.331, 15.778], [8.851, 7.689, 24.408], [1.125, 6.432, 17.015], [0.522, 1.006, 15.717], [9.043, 4.047, 20.778], [3.611, 10.531, 22.389], [7.105, 6.538, 23.977], [8.853, 3.874, 22.875], [6.231, 1.237, 17.136], [0.783, 2.588, 18.016], [1.076, 10.343, 18.463], [8.606, 1.171, 16.904], [7.104, 1.289, 23.976], [8.855, 9.124, 22.872], [5.5, 1.157, 20.078], [1.853, 5.241, 24.349], [8.859, 10.497, 24.341], [1.759, 4.287, 20.8], [1.658, 8.391, 17.947], [1.854, 9.122, 22.872], [4.747, 5.844, 15.252], [3.643, 9.416, 19.012], [9.104, 2.463, 14.646], [5.353, 2.437, 24.403], [5.354, 3.876, 22.875], [5.358, 9.122, 22.874], [1.849, 7.683, 24.402], [7.106, 10.534, 22.392], [0.1, 6.537, 23.978], [7.172, 10.385, 20.243], [1.504, 1.488, 20.502], [1.856, 3.875, 22.873], [3.602, 6.536, 23.98], [0.237, 8.76, 16.564], [8.853, 2.437, 24.402], [7.106, 5.282, 22.394], [0.131, 10.199, 20.271], [5.76, 7.816, 16.836], [2.973, 3.705, 13.525], [1.254, 4.331, 17.233], [0.144, 4.801, 18.819], [4.347, 2.994, 12.569], [2.29, 5.159, 15.611], [1.894, 6.446, 15.868], [10.009, 8.717, 14.878], [5.814, 8.945, 20.514], [2.664, 2.918, 16.292], [5.151, 4.132, 20.605], [3.963, 4.037, 15.338], [5.383, 4.596, 12.147], [3.423, 7.406, 17.568], [8.515, 8.782, 11.9], [7.474, 10.13, 18.314], [7.448, 0.653, 17.407], [3.466, 4.996, 20.202], [5.204, 2.998, 14.332], [2.889, 9.818, 16.527], [9.11, 4.354, 14.472], [0.572, 7.715, 19.513], [8.058, 3.707, 12.79], [2.901, 4.641, 18.462], [3.777, 6.778, 20.115], [10.351, 4.309, 15.912], [9.054, 7.241, 14.738]]}, "run_times": ["melt and quench of 2 cells with the learned potential PET-MAD, 64 runs (170 atoms): 2,229 to 7,857 s each on 4 vCPUs (AMD EPYC, Intel Xeon).", "r²SCAN relaxation, 128 runs (170 atoms): 117 to 1,176 s each on 16 vCPUs (AMD EPYC, Intel Xeon).", "HSE06 single point, 4 runs (170 atoms): 427 to 1,407 s each on 16 vCPUs (AMD EPYC, Intel Xeon)."]}